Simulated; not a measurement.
{"formula": "Li3PO4", "space_group": "Pnma", "property": "orbital make-up of the electronic states", "method": {"name": "r²SCAN, with Löwdin's projections of the states", "program": "our DFT code", "known_error": "In our tests on 61 crystals, our DFT code and VASP agreed within 0.05 eV on a centre and 1 point on a share nine times in ten, but another choice of orbitals often changes a share by 10 to 60% of itself, and typically moves a centre by 0.1 eV, or by 0.3 for an early metal's d and 0.7 for a metal's p."}, "notes": ["Our DFT code projects the states on free atoms' orbitals, made orthogonal by Löwdin's method, and our own script averages over energy, so counts and shares are approximate.", "A shell's centre is the mean energy of the middle 80% of its filled states, over all its element's atoms, and its marks are the means around their 10% and 90% points. Its count includes its share of the bonds, so a formally empty shell has one too.", "What a shell has below the lowest energy that is counted, as in the 2s bands of N, O and F, is left out, so its count can be short.", "Energies are from the valence-band top, and states are counted down to −12 eV. A shell may have gaps between its marks, so its centre is a mean and needn't be a level. Weight in a distant band can pull a mark far out, and the centre too.", "The shares of the highest filled and the lowest empty state are means over any states that are degenerate with them. Those within 0.3 eV can differ, since a flatter band nearby can outweigh that state.", "The remaining notes are on the crystal's structure and ground state.", "The gap in r²SCAN is typically 20 to 30% too narrow, by our tests."], "caution": "Some of these results are doubtful; see the notes after them.", "structure": {"cell": {"a": 10.444, "b": 6.092, "c": 4.906}, "sites": [["Li", "4c", 0.076, 0.25, 0.2024], ["Li", "8d", 0.1639, 0.5018, 0.8033], ["P", "4c", 0.4118, 0.25, 0.8089], ["O", "4c", 0.051, 0.25, 0.7951], ["O", "4c", 0.4109, 0.25, 0.1241], ["O", "8d", 0.1586, 0.5428, 0.2053]], "relaxed_in": "r²SCAN", "starting_structure": "a measured one from the Crystallography Open Database"}, "values": {"filled_shells": {"P 3p": {"electrons_per_atom": 1.1, "centre_eV": -4.57, "lower_mark_eV": -5.0, "upper_mark_eV": -3.2}, "O 2p": {"electrons_per_atom": 5.2, "centre_eV": -2.22, "lower_mark_eV": -5.3, "upper_mark_eV": -0.2}}, "shares_within_0.3_eV_of_the_valence_band_top_percent": {"O 2p": 98, "the rest": 1}, "shares_within_0.3_eV_of_the_conduction_band_bottom_percent": {"O 2p": 3, "the rest": 97}, "shares_of_the_highest_filled_state_percent": {"O 2p": 99, "the rest": 1}, "shares_of_the_lowest_empty_state_percent": {"O 2p": 1, "the rest": 99}}, "ground_state": {"method": "r²SCAN", "program": "our DFT code", "energy_above_hull_meV_per_atom": 0, "magnetic_order": "none"}, "notes_on_the_results": {"notes": ["The rest of the states lies in shells that aren't named, such as most elements' outer s, or in no orbital, as between the atoms. At the conduction-band bottom it is so large that the named shells are a poor description. Most metals' empty p shells aren't projected on, so their neighbours' counts and shares take in part of that weight."]}, "run_times": {"this_property": ["Our DFT code, r²SCAN single point with density of states (32 atoms, 60 k-points, 648-point k-mesh for the density of states): 29 s on 16 vCPUs (AMD EPYC)."]}}